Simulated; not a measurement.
{"formula": "Cu5V2O10", "space_group": "P2_1/c", "property": "surface energy and band edges", "of": {"face": "(1 0 -2)", "termination": "0.5 O (out of 2 O), with Cu (out of Cu2O) at 0.27 Å, half a plane of O at 0.66 Å, Cu at 1.42 Å, O at 1.70 Å, half a plane of O at 1.86 Å, CuO (out of Cu2O) at 2.30 Å, 1.5 O (out of 2 O) at 2.57 Å and VO at 2.79 Å beneath it as cut"}, "method": {"name": "r²SCAN on a slab", "program": "dft", "known_error": "Magnets with a gap are untested, and on ten faces of other crystals ionisation energies were on average 0.8 eV too low in r²SCAN and 0.4 eV off in HSE06, and up to 1.7 and 1.1 too low."}, "notes": ["The slab was started in the crystal's magnetic order, and no other was tried at the face.", "The band edges are the crystal's own, and leave out the face's states in the gap.", "The moments are sizes, for each element's outermost atoms, however deep those lie. Each is within a sphere whose radius is about 0.4 of its atom's shortest bond, so a change in that bond at the face changes the value by that alone.", "The cut isn't flat, but goes round some atoms.", "The cut breaks 13.4 Cu–O (1.92 to 2.06 Å) bonds per nm², besides 5.0 Cu–O (2.58 to 2.59 Å) contacts, for the two new faces together.", "The slab's atoms weren't shaken in DFT, so any distortion that orders the orbitals at the face may have been missed. In our tests with a U on six faces whose ions have a choice of orbitals, shaking lowered two surface energies, by 12 and 23%.", "The slab is bare and stoichiometric. A learned potential (PET-OMat) chose its cut and starting positions, from which r²SCAN relaxed it, with its middle held. A reconstruction may have been missed.", "The remaining notes are on the crystal's structure and ground state.", "r²SCAN can choose the wrong magnetic order, or give one to a crystal that really has none."], "caution": "Some of these results are doubtful; see the notes after them.", "values": {"surface_energy_J_per_m2": 0.82, "ionisation_energy_eV": 5.98, "electron_affinity_eV": 5.22, "gap_at_face_eV": 0.21, "empty_surface_states_below_conduction_bottom_eV": 0.55, "tensile_surface_stress_averaged_over_directions_N_per_m": 0.2, "outer_atoms_move_out_from_slab_middle_A": {"O": -0.23}, "moment_within_spheres_of_topmost_atoms_μB": {"Cu": 0.49}, "their_moment_within_spheres_in_the_crystal_μB": {"Cu": 0.59}}, "structure": {"cell": {"a": 8.376, "b": 6.183, "c": 16.195, "beta": 108.29}, "sites": [["Cu", "4e", 0.0245, 0.0704, 0.0875], ["Cu", "4e", 0.0609, 0.576, 0.1033], ["Cu", "4e", 0.159, 0.1333, 0.7812], ["Cu", "4e", 0.2696, 0.2339, 0.9806], ["Cu", "4e", 0.3688, 0.1991, 0.6727], ["V", "4e", 0.2164, 0.669, 0.8309], ["V", "4e", 0.4358, 0.6865, 0.6066], ["O", "4e", 0.0382, 0.1926, 0.9743], ["O", "4e", 0.0737, 0.6544, 0.7277], ["O", "4e", 0.1317, 0.1991, 0.6604], ["O", "4e", 0.1716, 0.0465, 0.3919], ["O", "4e", 0.1878, 0.5797, 0.3744], ["O", "4e", 0.2928, 0.6198, 0.1133], ["O", "4e", 0.3328, 0.0649, 0.0855], ["O", "4e", 0.3962, 0.1594, 0.7978], ["O", "4e", 0.4055, 0.6502, 0.8199], ["O", "4e", 0.4901, 0.2473, 0.4739]], "relaxed_in": "r²SCAN", "starting_structure": "a measured one from the Crystallography Open Database", "slab": {"atoms": 204, "thickness_A": 20.0, "surface_cell": {"a": 6.18, "b": 19.3, "gamma": 90.0}}}, "ground_state": {"method": "r²SCAN", "program": "dft", "energy_above_hull_meV_per_atom": 14, "magnetic_order": "ferrimagnetic"}, "notes_on_the_results": {"notes": ["Those differ slightly, which adds to the error of any difference between the runs, and can by itself fail a check.", "HSE06 wasn't run on this slab, and so gives no band edges, but it gives the crystal a gap of 2.93 eV.", "Another cut of this face gives 0.81 J/m².", "The remaining notes are on the crystal's structure and ground state.", "Without a U, the gap in r²SCAN of a compound with moments on an open d shell can be several times too narrow."]}, "run_times": {"this_property": ["The learned potential PET-OMat, first guess at the structure, which DFT may not use (68 atoms): 18 s on 4 vCPUs (Intel Xeon).", "The learned potential PET-OMat, screening and relaxations of candidate slabs, 6 runs: from 11 s (at most 96 atoms) to 17 min (at most 187 atoms, 6 faces) on 16 vCPUs (AMD EPYC), summing to 36 min.", "r²SCAN relaxation in a fixed cell, 6 runs (spin-polarised, cell with vacuum): from 1.8 min (68 atoms, 12 k-points, 7 steps) to 14 min (204 atoms, 8 k-points, 7 steps) on 16 vCPUs (AMD EPYC), summing to 45 min.", "r²SCAN relaxation in a fixed cell (204 atoms, 8 k-points, spin-polarised, cell with vacuum, 6 steps): 8.3 min on 32 vCPUs (AMD EPYC).", "r²SCAN single point, 12 runs (spin-polarised): from 29 s (68 atoms, 6 k-points, cell with vacuum) to 12 min (204 atoms, 10 k-points, cell with vacuum) on 16 vCPUs (AMD EPYC), summing to 56 min.", "r²SCAN single point with band energies, 6 runs (spin-polarised): from 20 s (68 atoms, 9 k-points, bands at 1 k-point) to 20 min (204 atoms, 10 k-points, bands at 10 k-points, cell with vacuum) on 16 vCPUs (AMD EPYC), summing to 57 min.", "HSE06 single point with band energies (68 atoms, 6 k-points, bands at 3 k-points, spin-polarised): 2.3 min on 32 vCPUs (AMD EPYC).", "HSE06 single point (68 atoms, 6 k-points, spin-polarised, cell with vacuum): 6.0 min on 16 vCPUs (AMD EPYC).", "r²SCAN relaxation in a fixed cell (136 atoms, 8 k-points, spin-polarised, cell with vacuum, 8 steps): 2.0 h on 32 vCPUs (AMD EPYC).", "Together these used 124 vCPU-hours.", "These runs were for 4 cuts of its faces together."]}}